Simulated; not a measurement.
{"formula": "Gd(SO4)Cl", "space_group": "P2_1/c", "property": "dielectric response", "method": {"name": "r²SCAN finite displacements for the vibrations and the Born charges, by forces and Berry phases, and HSE06 perturbation theory for the electronic permittivity, at 0 K, in its magnetic order", "program": "dft", "known_error": "In our tests of this method on magnetic insulators in which HSE06 gave a value, most of them with a U, the electronic permittivity was typically 5% from the measured one (12 crystals, whose mean errors reached 10%), and the static one typically 7% (15, many measured at room temperature, whose mean errors reached 21%)."}, "notes": ["Perturbation theory here doesn't take r²SCAN with spin, so the electronic permittivity is HSE06's, on the same structure.", "The indices and the reflectance, at normal incidence, hold well below the gap and above the vibrations, and the polarisability is by Clausius and Mossotti's relation. A single permittivity is a mean over directions, and the single index and the reflectance follow from the mean electronic permittivity. The principal indices are listed lowest first, and the birefringence is their spread.", "Tensors have x along a and y in the plane of a and b, and a Born tensor is that of the atom at its site's listed position, with a row for each direction of the field. An element's sites are numbered in the structure's order.", "The listed frequencies are harmonic, at Γ and transverse, with each degenerate set given once. Stability away from Γ wasn't calculated.", "The remaining notes are on the crystal's structure and ground state.", "The gap in r²SCAN is typically 20 to 30% too narrow, by our tests.", "r²SCAN can choose the wrong magnetic order, or give one to a crystal that really has none."], "caution": "The crystal's structure or ground state is in some doubt; see the notes after the results.", "structure": {"cell": {"a": 9.469, "b": 6.579, "c": 6.811, "beta": 104.99}, "sites": [["Gd", "4e", 0.2363, 0.0967, 0.1737], ["S", "4e", 0.3571, 0.5597, 0.2089], ["Cl", "4e", 0.0302, 0.1367, 0.8058], ["O", "4e", 0.2796, 0.0721, 0.5323], ["O", "4e", 0.281, 0.7458, 0.6961], ["O", "4e", 0.3462, 0.0579, 0.889], ["O", "4e", 0.4919, 0.0896, 0.2972]], "relaxed_in": "r²SCAN", "starting_structure": "a calculated one from the Materials Project"}, "values": {"static_permittivity": 12.1, "electronic_permittivity": 3.08, "ionic_permittivity": 9.02, "refractive_index": 1.76, "principal_refractive_indices": [1.734, 1.763, 1.771], "birefringence": 0.037, "reflectance_below_the_gap": 0.075, "electronic_polarisability_Å3_per_formula_unit": 10.0, "static_permittivity_tensor": [[12.4, 0, -0.13], [0, 15.0, 0], [-0.13, 0, 8.92]], "electronic_permittivity_tensor": [[3.13, 0, 0.02], [0, 3.11, 0], [0.02, 0, 3.01]], "born_charges_e": [{"site": "Gd", "mean": 4.31, "tensor": [[4.38, -0.13, 0.2], [-0.19, 4.36, -0.05], [-0.12, 0.07, 4.18]]}, {"site": "S", "mean": 4.21, "tensor": [[4.27, 0.23, -0.29], [-0.09, 4.56, 0.08], [0.4, 0.07, 3.79]]}, {"site": "Cl", "mean": -1.25, "tensor": [[-1.49, -0.59, -0.11], [-0.55, -1.02, 0.28], [-0.07, 0.22, -1.24]]}, {"site": "O1", "mean": -1.94, "tensor": [[-1.15, 0.42, -0.18], [0.42, -2.05, 0.63], [-0.24, 0.62, -2.64]]}, {"site": "O2", "mean": -1.82, "tensor": [[-1.36, -0.79, -0.04], [-0.87, -3.19, -0.15], [-0.11, -0.15, -0.9]]}, {"site": "O3", "mean": -1.76, "tensor": [[-1.46, 0.43, 0.63], [0.38, -1.62, -0.46], [0.57, -0.51, -2.2]]}, {"site": "O4", "mean": -1.74, "tensor": [[-3.19, 0.26, -0.2], [0.24, -1.05, 0.02], [-0.43, 0.04, -0.99]]}], "infrared_active_frequencies_cm-1": [61, 78, 94, 105, 113, 116, 124, 132, 139, 164, 173, 175, 181, 190, 191, 197, 217, 223, 248, 261, 268, 410, 420, 462, 470, 584, 598, 604, 605, 642, 653, 984, 994, 1060, 1075, 1161, 1162, 1183, 1243], "permittivity_that_each_adds": [1.87, 0.01, 0.42, 1.26, 0.03, 0.45, 0.01, 0.05, 1.06, 0.63, 0.2, 0.83, 0.55, 0.36, 0.49, 0.01, 0.05, 0.05, 0.03, 0.02, 0.02, 0.0, 0.0, 0.0, 0.01, 0.03, 0.0, 0.0, 0.03, 0.05, 0.0, 0.13, 0.03, 0.05, 0.01, 0.01, 0.14, 0.02, 0.15], "other_optical_frequencies_cm-1": [61, 65, 80, 82, 87, 98, 115, 115, 126, 128, 148, 161, 177, 180, 196, 197, 200, 208, 219, 226, 232, 234, 238, 255, 425, 437, 463, 483, 588, 603, 609, 612, 642, 646, 990, 993, 1065, 1078, 1149, 1163, 1193, 1207], "highest_polar_longitudinal_frequency_cm-1": 1330}, "ground_state": {"method": "r²SCAN", "program": "dft", "energy_above_hull_meV_per_atom": 0, "magnetic_order": "antiferromagnetic", "kind_of_order_is_decided_in_this_method": false}, "notes_on_the_results": {"notes": ["Of the 9.02 that the ions add to the mean permittivity, 1.87 comes from the vibration at 61 cm⁻¹ (kinetic energy 49% Gd, 33% Cl and 12% O), 1.26 from that at 105 cm⁻¹ (54% Cl, 29% O and 13% Gd) and 1.06 from that at 139 cm⁻¹ (63% O and 26% Gd). The polar vibrations' mean frequency, weighted by what each adds and taken over inverse squares, is 102 cm⁻¹.", "The lowest optical vibration's kinetic energy is 49% Gd, 33% Cl and 12% O, and the highest one's 58% O and 42% S.", "The structure's symmetry forbids piezoelectricity.", "For comparison, the crystal was relaxed again and calculated wholly in PBEsol. Its volume there is 1.3% smaller. Its gap on the k-mesh is then 2.21 eV. That gives a mean electronic permittivity of 3.58 and a static one of 13.4, with the lowest vibration at 59 cm⁻¹. That relaxation, and any run in PBEsol with phonons or Berry phases, count in this record's times, but not in its values.", "The remaining notes are on the crystal's structure and ground state.", "The magnetic order is undecided, since the lowest states are too close to rank with confidence.", "The gap depends on the order: in r²SCAN and on the same k-points, another state, with a net moment of 3.5 μB per formula unit, has a gap that is 0.05 eV narrower."]}, "run_times": {"this_property": ["r²SCAN finite-difference Γ-point phonons with their ground state (28 atoms, 24 k-points, spin-polarised): 20 min on 16 vCPUs (AMD EPYC).", "r²SCAN single point with Berry-phase polarisation, 43 runs (28 atoms, 48 k-points, spin-polarised): 23 to 43 s each on 16 vCPUs (AMD EPYC), summing to 27 min.", "HSE06 single point (28 atoms, 8 k-points, spin-polarised): 41 s on 16 vCPUs (AMD EPYC).", "HSE06 DFPT permittivity and Born charges with their ground state (28 atoms, 8 k-points, further k-points of its own for the field's response, spin-polarised): 7.8 min on 32 vCPUs (AMD EPYC).", "PBEsol single point, 2 runs (28 atoms, spin-polarised): 12 s (24 k-points) and 29 s (90 k-points) on 16 vCPUs (AMD EPYC).", "PBEsol relaxation (28 atoms, 24 k-points, spin-polarised, 7 steps): 23 s on 16 vCPUs (AMD EPYC).", "PBEsol single point with band energies, 2 runs (28 atoms, 90 k-points, spin-polarised): 42 s (bands at 61 k-points) and 59 s (bands at 133 k-points) on 16 vCPUs (AMD EPYC).", "PBEsol DFPT Γ-point phonons, permittivity and Born charges with their ground state (28 atoms, 36 k-points, further k-points of its own for the field's response, spin-polarised): 4.2 min on 16 vCPUs (AMD EPYC).", "Together these used 19 vCPU-hours."]}}